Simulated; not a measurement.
{"formula": "Na5CuAs2", "space_group": "P6_3/mmc", "property": "effective masses", "method": {"name": "r²SCAN without spin–orbit coupling or phonons, as the bare bands' conductivity masses, averaged over each edge's carriers at 300 K", "program": "The DFT code and BoltzTraP2 26.3.1", "known_error": "In our tests against HSE06 with spin–orbit coupling, r²SCAN's mean masses were 8% off for the electrons of 12 semiconductors and 13% off for the holes of nine, which were mostly too light."}, "notes": ["A carrier's mass is the harmonic mean over directions.", "The distance to the next band is the least at one k-point, among the states within 0.1 eV of the edge.", "Spin–orbit coupling splits a degenerate valence top, and can make the holes' density-of-states mass lighter."], "structure": {"cell": {"a": 5.051, "c": 17.265}, "sites": [["Na", "2c", "1/3", "2/3", 0.25], ["Na", "4e", 0, 0, 0.1413], ["Na", "4f", "1/3", "2/3", 0.0518], ["Cu", "2d", "1/3", "2/3", 0.75], ["As", "4f", "1/3", "2/3", 0.6186]], "relaxed_in": "r²SCAN", "starting_structure": "a calculated one, made by putting other elements into a structure from the Materials Project or the Crystallography Open Database and relaxing it with the learned potential PET-OMat"}, "values": {"electron_mass_mₑ": 0.21, "electron_masses_by_direction_mₑ": {"in the ab plane": 0.24, "along c": 0.17}, "electron_density_of_states_mass_mₑ": 0.21, "effective_density_of_conduction_states_at_300_K_per_cm3": 2.4e+18, "conduction_bottom_at": "Γ", "distance_to_the_next_conduction_band_eV": 0.94, "hole_mass_mₑ": 1.7, "hole_masses_by_direction_mₑ": {"in the ab plane": 1.6, "along c": 2.0}, "hole_density_of_states_mass_mₑ": 3.1, "effective_density_of_valence_states_at_300_K_per_cm3": 1.3e+20, "valence_top_at": "Γ", "distance_to_the_next_valence_band_eV": 0.0}, "ground_state": {"method": "r²SCAN", "program": "dft", "energy_above_hull_meV_per_atom": 19, "magnetic_order": "none"}, "notes_on_the_results": {"notes": ["Two bands meet at the valence top, to within 5 meV.", "The remaining notes are on the crystal's structure and ground state.", "At its size, the gap in r²SCAN is typically 20 to 40% too narrow, by our tests, and can be under half the real one."]}, "run_times": {"this_property": ["r²SCAN single point with band energies, 2 runs (16 atoms, 72 k-points): 13 s (bands at 13 k-points) and 17 s (bands at 20 k-points) on 4 vCPUs (Intel Xeon).", "r²SCAN single point with band energies, 4 runs (16 atoms, 72 k-points): from 11 s (bands at 103 k-points) to 26 s (bands at 320 k-points) on 16 vCPUs (Intel Xeon), summing to 72 s.", "BoltzTraP2, band interpolation and Boltzmann transport (16 atoms, 5 bands, 216 irreducible k-points): 9 s on 4 vCPUs (AMD EPYC).", "Together these used 22 vCPU-minutes."]}}